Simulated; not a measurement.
{"formula": "Cs4RbBr5", "space_group": "Immm", "property": "electric field gradients and quadrupole couplings", "method": {"name": "r²SCAN+rVV10", "program": "dft", "known_error": "In our tests on 74 crystals, 83 quadrupole couplings of various elements lay typically 10% from the measured ones, and within 25% four times in five, though small ones can be far off."}, "notes": ["The gradients are for atoms at rest. Vzz is the tensor's principal value of largest size. A coupling is the size of eQVzz/h, for the isotope's tabulated quadrupole moment Q (Stone, IAEA, INDC(NDS)-0833, 2021). A site's number counts its element's sites in the structure's order.", "The remaining notes are on the crystal's structure and ground state.", "The gap of a halide in r²SCAN+rVV10 is typically 25 to 35% too narrow, by our tests."], "caution": "Some of these results are doubtful; see the notes after them.", "values": {"sites": {"Cs1": {"Vzz_1e21_V_per_m2": 0.94, "asymmetry": 0.47, "isotope": "133Cs", "quadrupole_coupling_size_MHz": 0.078, "highest_NQR_line_MHz": 0.016}, "Cs2": {"Vzz_1e21_V_per_m2": 0.51, "asymmetry": 0.92, "isotope": "133Cs", "quadrupole_coupling_size_MHz": 0.042, "highest_NQR_line_MHz": 0.008}, "Rb": {"Vzz_1e21_V_per_m2": -1.38, "asymmetry": 0.79, "isotope": "87Rb", "quadrupole_coupling_size_MHz": 4.44, "highest_NQR_line_MHz": 2.44}, "Br1": {"Vzz_1e21_V_per_m2": 2.3, "asymmetry": 0.37, "Vzz_axis": "along b (towards a neighbouring Rb)", "isotope": "79Br", "quadrupole_coupling_size_MHz": 17.1, "highest_NQR_line_MHz": 8.76}, "Br2": {"Vzz_1e21_V_per_m2": -0.98, "asymmetry": 0.86, "Vzz_axis": "along b (towards a neighbouring Cs)", "isotope": "79Br", "quadrupole_coupling_size_MHz": 7.28, "highest_NQR_line_MHz": 4.07}, "Br3": {"Vzz_1e21_V_per_m2": 0.25, "asymmetry": 0.33, "Vzz_axis": "along c", "isotope": "79Br", "quadrupole_coupling_size_MHz": 1.86, "highest_NQR_line_MHz": 0.945}}}, "structure": {"cell": {"a": 5.04, "b": 7.158, "c": 25.332}, "sites": [["Cs", "4i", 0, 0, 0.1964], ["Cs", "4i", 0, 0, 0.4002], ["Rb", "2a", 0, 0, 0], ["Br", "2d", 0.5, 0, 0.5], ["Br", "4j", 0.5, 0, 0.0933], ["Br", "4j", 0.5, 0, 0.2979]], "relaxed_in": "r²SCAN+rVV10", "starting_structure": "a calculated one from the Alexandria database"}, "ground_state": {"method": "r²SCAN+rVV10", "program": "dft", "energy_above_hull_meV_per_atom": 38, "magnetic_order": "none"}, "notes_on_the_results": {"notes": ["By Löwdin's projections, Br1's p orbital along the axis of Vzz holds 1.89 electrons, and the two across it 1.83 each on average; Br2's p orbital along the axis of Vzz holds 1.83 electrons, and the two across it 1.86 each on average; Br3's p orbital along the axis of Vzz holds 1.81 electrons, and the two across it 1.82 each on average. These counts move charge from anions to cations, so they compare only between sites with like neighbours, and to about 0.03 electron. In our tests an imbalance of under 0.2 electron followed the gradient poorly.", "Where the asymmetry is near 1, Vzz's sign and axis say little."]}, "run_times": {"this_property": ["r²SCAN+rVV10 single point with electric field gradients (10 atoms, 96 k-points): 32 s on 4 vCPUs (Intel Xeon).", "r²SCAN+rVV10 single point (10 atoms, 96 k-points): 38 s on 4 vCPUs (Intel Xeon).", "Together these used 4.7 vCPU-minutes."]}}